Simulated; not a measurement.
{"subject": "A step of wet etching: the Si–C bond of SiF₃–CH₃, attacked in water by H₃O⁺ (hydrolysis), with 1 further water molecule", "context": "The cluster is a free molecule that stands for one site of a low-k organosilicate, with no lattice to hold it. The etchant is met in acid baths. Clusters and etchants are crossed systematically, so this needn't be a workable etch, and one step's rate isn't a film's etch rate.", "cluster_smiles": "F[Si:1](F)(F)[CH3:2]", "etchant_smiles": "[OH3+:3]", "numbered_atoms": "1 is the centre, 2 leaves it, and 3 or an atom like it attacks. Protons on N, O, S and halogens are free to move, so the names are of the starting forms.", "total_charge": 1, "method": {"search": "A learned potential (OrbMol-v2), with a correction for the solvent that we fitted to DFT, searched at random for the complexes, intermediates and saddles, with protons passing directly or by way of the other molecules. It kept only paths on which the named etchant breaks the named bond, though a water may bind the centre too, and which leave the cluster's other bonds whole. So an attack by another of the molecules, on another bond or on a capping group may be faster. Most of that search ran on a quicker network that we taught to copy the potential, which then refined the lowest. All structures are closed shells, so no path by way of radicals, or of the solid's own electrons and holes, was searched.", "structures_and_vibrations": "B3LYP-D4 in PySCF, in a C-PCM continuum of water with SMD's radii (but at least 2 Å for metals), then converged the lowest candidates, followed each saddle downhill to both its ends by relaxations in short steps, and gave the vibrations, by differences of its forces. Its basis is def2-SVP on H to F, and def2-TZVP on heavier atoms without the main groups' f functions, with diffuse functions on N, chalcogens and halogens. Every structure, vibration and energy here is from DFT or beyond. ", "energies": "Final energies are single points by PySCF, in the def2-TZVPD basis with density fitting, in SMD's continuum of water at 25 °C, with SMD18's radii for Br and I and at least 2 Å for each metal. Elements past Kr have def2's scalar-relativistic core potentials, and there is no other relativity, no spin–orbit coupling and no counterpoise correction. The second continuum is C-PCM, with 1.2 times the van der Waals radii (1.32 Å for H, and at least 2.4 Å for metals) and no surface tensions. The values in a vacuum are on the same structures. There most ions with two or more negative charges don't bind their last electrons, which only the basis holds in. CCSD(T) is a composite estimate of its basis limit in a vacuum, with ωB97M-V's solvation energy added: Hartree–Fock in quadruple zeta, MP2's correlation extrapolated from triple and quadruple zeta (both by PySCF), and Psi4's DLPNO-CCSD(T) less its local MP2 in triple zeta, with its normal cut-offs, but for a tight one on pairs and looser ones on triples. The bases are jun-cc-pV(n+d)Z for H, B to F and Al to Cl, cc-pwCVnZ for the d block, and aug-cc-pwCVnZ less its highest diffuse shell for the heavier p block, with core potentials from Cu on. The d block's outer cores and the heavier p block's d shells are correlated, and other cores are frozen. On 14 small reactions of ours, the local approximation was 0.014 eV (0.6% of their mean size) from canonical CCSD(T) on average, and at most 0.04 eV (3%), and bound every complex a little too weakly.", "charges_and_bond_orders": "Charges, Wiberg's bond orders (both in intrinsic atomic orbitals) and frontier levels are ωB97M-V's in SMD. Atoms are numbered by their lines in that point's own structure, and angles are in degrees.", "free_energies": "A free energy adds to each method's energy the zero-point and thermal terms of a rigid rotor and harmonic oscillator, with Grimme's free-rotor entropy for soft modes, at 1 mol/L. Each state is the lowest arrangement that was found for it, with no symmetry number or entropy of conformers, so values are for one bond. Changes of conformer and of hydrogen bonds, the moves of protons away from an intermediate's centre or within the reactants' and products' complexes, and a metal's uptake of water are all taken to be fast.", "barriers_and_rates": "The barrier is the largest rise in free energy along the path, from the separate reactants, their complex, or any intermediate that is reached before that rise's top. B3LYP-D4, with estimated thermal terms, judges which minima off the path are so reached. But where such a minimum seemed deep enough to raise the barrier, and its way in lay within about 30 kJ/mol of that top, ωB97M-V at 25 °C settles it for all methods. Every method's barrier is along the path that is lowest by ωB97M-V, which needn't be its own lowest. Rates are Eyring's, with no tunnelling or recrossing. The continuum is that of pure water at 25 °C at every temperature, which is a rough stand-in for a hot or concentrated bath, and its own entropy is counted in the energy. Bringing molecules together costs a gas's entropy here, so a barrier from the separate reactants probably grows too fast with temperature, by roughly 15 kJ/mol in 100 K, and these rates give no reliable activation energy."}, "known_errors": "These calculations missed their check against measurements, in every method. On 31 measured rates of molecules in water, ωB97M-V's barriers are 13 kJ/mol (17%) off on average, which is over a hundredfold in rate. It orders 49 of 53 clearly different pairs of molecules' rates rightly, but its differences are about as far off as the measured ones are large. Against 19 etch rates of Si, Ge and their compounds, each taken as one site's barrier, it's 27 kJ/mol (30%) off, and orders only 16 of 21 clear pairs rightly, so it doesn't predict selectivities. Its 22 activation energies are 30 kJ/mol (51%) too low on average. No molecule tested an oxidation, fluoride's attack on Si, or any bond of Si or Ge but Si–O, and nothing tested HfO₂, ZrO₂, a low-k film or any III–V compound but AlN. The continuum alone hydrates a small ion too weakly, so with few waters the separate reactants lie too high, by tens of kJ/mol where there are none, and the levels above them are too low. The barrier can still be much higher, with so little water to carry a proton or hydrate the group that leaves. Water's own path also runs in such a bath, so a barrier above water's doesn't mean that this etchant slows the step. In our own tests, three new searches in place of the one, with an earlier and less thorough way of following them up, moved 102 barriers by 4 kJ/mol (6%) on average, 13 of them by over 10, and by at most 26. Converging and vibrating the structures again in a triple-zeta basis on every atom moved 21 smaller cases' barriers by 1.2 kJ/mol (1.4%) on average, and by at most 4. The forces leave out the grid's response. Adding it, on a finer grid, moved 34 structures' free energies by 0.3 kJ/mol on average (0.4% of a typical barrier), and by at most 3.", "separate_reactants": {"about": "The zero of every level is the cluster alone at 1 mol/L, and the etchant together with its waters at 1 mol/L, each in the continuum.", "cluster": {"centre": "Si2", "centre's_charge": 2.04, "centre's_neighbours": [{"atoms": "Si2–C1", "group": "CH₃, which leaves", "length_ang": 1.815, "bond_order": 0.85, "charge": -0.97}, {"atoms": "Si2–F3", "group": "F", "length_ang": 1.599, "bond_order": 0.65, "charge": -0.57, "hydrogen_bonds_accepted": 0, "angle_from_the_leaving_atom": 113}, {"atoms": "Si2–F4", "group": "F", "length_ang": 1.599, "bond_order": 0.65, "charge": -0.57, "hydrogen_bonds_accepted": 0, "angle_from_the_leaving_atom": 113}, {"atoms": "Si2–F5", "group": "F", "length_ang": 1.599, "bond_order": 0.65, "charge": -0.57, "hydrogen_bonds_accepted": 0, "angle_from_the_leaving_atom": 113}], "highest_filled_eV": -12.514, "lowest_empty_eV": 0.85}, "etchant_with_its_waters": {"molecules": "H₃O⁺ + H₂O", "highest_filled_eV": -13.067}}, "mechanism": "associative: the centre takes a new group, and the bond breaks afterwards", "lowest_path_found": [{"point": "the reactants' complex", "molecules": "SiCH₃F₃ + H₃O⁺ + H₂O", "free_energy_at_25_C_kJ_per_mol": {"ωB97M-V": 35.6, "PBE0-D3(BJ)": 33.7, "r²SCAN-D4": 34.3, "LC-ωPBE-D3(BJ)": 37.3, "CCSD(T)": 35.9, "ωB97M-V in C-PCM": 38.6}, "energy_without_thermal_terms_by_ωB97M-V_kJ_per_mol": -9.7, "centre": "Si2", "centre's_charge": 2.04, "centre's_neighbours": [{"atoms": "Si2–C5", "group": "CH₃, which leaves", "length_ang": 1.811, "bond_order": 0.86, "charge": -0.96}, {"atoms": "Si2–F1", "group": "F", "length_ang": 1.595, "bond_order": 0.66, "charge": -0.57, "hydrogen_bonds_accepted": 0, "angle_from_the_leaving_atom": 114}, {"atoms": "Si2–F3", "group": "F", "length_ang": 1.606, "bond_order": 0.64, "charge": -0.56, "hydrogen_bonds_accepted": 1, "angle_from_the_leaving_atom": 113}, {"atoms": "Si2–F4", "group": "F", "length_ang": 1.604, "bond_order": 0.64, "charge": -0.56, "hydrogen_bonds_accepted": 1, "angle_from_the_leaving_atom": 114}]}, {"point": "held point 1", "what": "No lower saddle was found for this part, in which Si2–O7 forms. In its place this is the structure relaxed with Si2–O7 held apart, from which DFT falls to the bonded side when it's let go.", "force_left_on_that_bond_eV_per_ang": 0.04, "free_energy_at_25_C_kJ_per_mol": {"ωB97M-V": 74.4, "PBE0-D3(BJ)": 80.9, "r²SCAN-D4": 81.7, "LC-ωPBE-D3(BJ)": 79.6, "CCSD(T)": 71.6, "ωB97M-V in C-PCM": 83.6}, "energy_without_thermal_terms_by_ωB97M-V_kJ_per_mol": 33.1, "note": "By ωB97M-V, with the thermal terms, it lies under a neighbouring minimum, and so is no barrier from that side.", "centre": "Si2", "centre's_charge": 2.03, "centre's_neighbours": [{"atoms": "Si2–C5", "group": "CH₃, which leaves", "length_ang": 1.812, "bond_order": 0.86, "charge": -0.96}, {"atoms": "Si2–F1", "group": "F", "length_ang": 1.594, "bond_order": 0.66, "charge": -0.57, "hydrogen_bonds_accepted": 0, "angle_from_the_leaving_atom": 116}, {"atoms": "Si2–F3", "group": "F", "length_ang": 1.622, "bond_order": 0.61, "charge": -0.55, "hydrogen_bonds_accepted": 1, "angle_from_the_leaving_atom": 111}, {"atoms": "Si2–F4", "group": "F", "length_ang": 1.594, "bond_order": 0.66, "charge": -0.57, "hydrogen_bonds_accepted": 0, "angle_from_the_leaving_atom": 115}, {"atoms": "Si2–O7", "group": "OH₂", "length_ang": 3.369, "bond_order": 0, "charge": -0.81, "hydrogen_bonds_accepted": 0, "angle_from_the_leaving_atom": 80}], "other_imaginary_modes_counted_as_real_per_cm": ["53i"]}, {"point": "intermediate 1", "what": "an adduct", "molecules": "SiCH₅OF₃ + H₃O⁺", "free_energy_at_25_C_kJ_per_mol": {"ωB97M-V": 76.7, "PBE0-D3(BJ)": 84.8, "r²SCAN-D4": 83.1, "LC-ωPBE-D3(BJ)": 82.5, "CCSD(T)": 79.1, "ωB97M-V in C-PCM": 84.4}, "energy_without_thermal_terms_by_ωB97M-V_kJ_per_mol": 20.3, "centre": "Si2", "centre's_charge": 1.95, "centre's_neighbours": [{"atoms": "Si2–C5", "group": "CH₃, which leaves", "length_ang": 1.838, "bond_order": 0.83, "charge": -0.94}, {"atoms": "Si2–F1", "group": "F", "length_ang": 1.617, "bond_order": 0.63, "charge": -0.58, "hydrogen_bonds_accepted": 0, "angle_from_the_leaving_atom": 124}, {"atoms": "Si2–F3", "group": "F", "length_ang": 1.703, "bond_order": 0.5, "charge": -0.56, "hydrogen_bonds_accepted": 1, "angle_from_the_leaving_atom": 98}, {"atoms": "Si2–F4", "group": "F", "length_ang": 1.615, "bond_order": 0.63, "charge": -0.58, "hydrogen_bonds_accepted": 0, "angle_from_the_leaving_atom": 121}, {"atoms": "Si2–O7", "group": "OH₂", "length_ang": 2.049, "bond_order": 0.31, "charge": -0.69, "hydrogen_bonds_accepted": 0, "angle_from_the_leaving_atom": 88}], "imaginary_modes_counted_as_real_per_cm": ["73i"]}, {"point": "saddle 1", "what": "Between the two ends of its descents, Si2–O6 forms, Si2–C5 breaks and H12 moves from O6 to C5.", "unstable_mode_per_cm": "1044i", "that_mode_mostly_changes": ["O6–H12", "C5–H12"], "free_energy_at_25_C_kJ_per_mol": {"ωB97M-V": 202.7, "PBE0-D3(BJ)": 201.3, "r²SCAN-D4": 190.5, "LC-ωPBE-D3(BJ)": 202.0, "CCSD(T)": 210.5, "ωB97M-V in C-PCM": 205.8}, "energy_without_thermal_terms_by_ωB97M-V_kJ_per_mol": 153.4, "centre": "Si2", "centre's_charge": 2.03, "centre's_neighbours": [{"atoms": "Si2–C5", "group": "CH₄, which leaves", "length_ang": 2.002, "bond_order": 0.49, "charge": -0.89}, {"atoms": "Si2–F1", "group": "F", "length_ang": 1.608, "bond_order": 0.64, "charge": -0.58, "hydrogen_bonds_accepted": 0, "angle_from_the_leaving_atom": 111}, {"atoms": "Si2–F3", "group": "F", "length_ang": 1.637, "bond_order": 0.57, "charge": -0.61, "hydrogen_bonds_accepted": 0, "angle_from_the_leaving_atom": 89}, {"atoms": "Si2–F4", "group": "F", "length_ang": 1.638, "bond_order": 0.57, "charge": -0.61, "hydrogen_bonds_accepted": 0, "angle_from_the_leaving_atom": 89}, {"atoms": "Si2–O6", "group": "OH₂", "length_ang": 2.896, "bond_order": 0.03, "charge": -0.65, "hydrogen_bonds_accepted": 1, "angle_from_the_leaving_atom": 62}, {"atoms": "Si2–O7", "group": "OH₂", "length_ang": 1.79, "bond_order": 0.49, "charge": -0.65, "hydrogen_bonds_accepted": 0, "angle_from_the_leaving_atom": 142}], "other_changing_bonds": [{"atoms": "C5–H12", "length_ang": 1.306, "bond_order": 0.47}, {"atoms": "O6–H12", "length_ang": 1.347, "bond_order": 0.29}]}, {"point": "the products' complex", "molecules": "SiHOF₃ + CH₄ + H₃O⁺", "free_energy_at_25_C_kJ_per_mol": {"ωB97M-V": -8.8, "PBE0-D3(BJ)": -0.9, "r²SCAN-D4": -8.2, "LC-ωPBE-D3(BJ)": -1.5, "CCSD(T)": -15.3, "ωB97M-V in C-PCM": -3.1}, "energy_without_thermal_terms_by_ωB97M-V_kJ_per_mol": -55.7, "centre": "Si2", "centre's_charge": 2.17, "centre's_neighbours": [{"atoms": "Si2–C5", "group": "CH₄, which leaves", "length_ang": 3.733, "bond_order": 0, "charge": -0.68}, {"atoms": "Si2–F1", "group": "F", "length_ang": 1.58, "bond_order": 0.68, "charge": -0.56, "hydrogen_bonds_accepted": 0}, {"atoms": "Si2–F3", "group": "F", "length_ang": 1.579, "bond_order": 0.68, "charge": -0.56, "hydrogen_bonds_accepted": 0}, {"atoms": "Si2–F4", "group": "F", "length_ang": 1.576, "bond_order": 0.67, "charge": -0.56, "hydrogen_bonds_accepted": 0}, {"atoms": "Si2–O6", "group": "OH", "length_ang": 1.612, "bond_order": 0.76, "charge": -0.86, "hydrogen_bonds_accepted": 1}], "imaginary_modes_counted_as_real_per_cm": ["134i", "64i"]}], "barrier": {"at_25_C_kJ_per_mol": {"ωB97M-V": 202.7, "PBE0-D3(BJ)": 201.3, "r²SCAN-D4": 190.5, "LC-ωPBE-D3(BJ)": 202.0, "CCSD(T)": 210.5, "ωB97M-V in C-PCM": 205.8}, "range_over_the_methods_kJ_per_mol": 20.0, "that_range_as_percent_of_ωB97M-V's_barrier": 10, "by_ωB97M-V_it_runs": "from the separate reactants to saddle 1", "its_parts_by_ωB97M-V_kJ_per_mol": {"energy_in_a_vacuum": 129.8, "the_continuum": 23.7, "zero_point_energy": 4.2, "thermal_enthalpy": -0.9, "minus_T_times_entropy": 45.9}, "the_same_rise_by_the_structures'_B3LYP-D4_kJ_per_mol": 216.5}, "rates": [{"celsius": 25, "barrier_by_ωB97M-V_kJ_per_mol": 202.7, "log10_of_the_rate_per_second_with_1_mol_per_L_of_etchant": {"ωB97M-V": -22.7, "PBE0-D3(BJ)": -22.5, "r²SCAN-D4": -20.6, "LC-ωPBE-D3(BJ)": -22.6, "CCSD(T)": -24.1, "ωB97M-V in C-PCM": -23.3}, "log10_of_the_dilute_rate_constant_from_the_separate_reactants_by_ωB97M-V_L_per_mol_s": -22.7}, {"celsius": 80, "barrier_by_ωB97M-V_kJ_per_mol": 211.4, "log10_of_the_rate_per_second_with_1_mol_per_L_of_etchant": {"ωB97M-V": -18.4, "PBE0-D3(BJ)": -18.2, "r²SCAN-D4": -16.6, "LC-ωPBE-D3(BJ)": -18.3, "CCSD(T)": -19.6, "ωB97M-V in C-PCM": -18.9}}, {"celsius": 160, "barrier_by_ωB97M-V_kJ_per_mol": 223.9, "log10_of_the_rate_per_second_with_1_mol_per_L_of_etchant": {"ωB97M-V": -14.0, "PBE0-D3(BJ)": -13.9, "r²SCAN-D4": -12.6, "LC-ωPBE-D3(BJ)": -14.0, "CCSD(T)": -15.0, "ωB97M-V in C-PCM": -14.4}}], "another_path": {"mechanism": "direct: no adduct of the new group was found to lie on the path", "points": ["the reactants' complex", {"point": "saddle 2", "what": "Between the two ends of its descents, Si2–O6 forms, Si2–O7 forms, Si2–C5 breaks and H11 moves from O6 to C5.", "unstable_mode_per_cm": "679i", "that_mode_mostly_changes": ["O6–H11", "C5–H11"], "free_energy_at_25_C_kJ_per_mol": {"ωB97M-V": 203.0, "PBE0-D3(BJ)": 202.1, "r²SCAN-D4": 192.4, "LC-ωPBE-D3(BJ)": 203.0, "CCSD(T)": 210.0, "ωB97M-V in C-PCM": 205.9}, "energy_without_thermal_terms_by_ωB97M-V_kJ_per_mol": 151.6, "centre": "Si2", "centre's_charge": 2.04, "centre's_neighbours": [{"atoms": "Si2–C5", "group": "CH₄, which leaves", "length_ang": 2.007, "bond_order": 0.46, "charge": -0.86}, {"atoms": "Si2–F1", "group": "F", "length_ang": 1.605, "bond_order": 0.64, "charge": -0.57, "hydrogen_bonds_accepted": 0, "angle_from_the_leaving_atom": 114}, {"atoms": "Si2–F3", "group": "F", "length_ang": 1.604, "bond_order": 0.65, "charge": -0.57, "hydrogen_bonds_accepted": 0, "angle_from_the_leaving_atom": 132}, {"atoms": "Si2–F4", "group": "F", "length_ang": 1.628, "bond_order": 0.6, "charge": -0.59, "hydrogen_bonds_accepted": 0, "angle_from_the_leaving_atom": 89}, {"atoms": "Si2–O6", "group": "OH₂", "length_ang": 3.0, "bond_order": 0, "charge": -0.69, "hydrogen_bonds_accepted": 1, "angle_from_the_leaving_atom": 61}, {"atoms": "Si2–O7", "group": "OH₂", "length_ang": 1.89, "bond_order": 0.4, "charge": -0.67, "hydrogen_bonds_accepted": 0, "angle_from_the_leaving_atom": 84}], "other_changing_bonds": [{"atoms": "C5–H11", "length_ang": 1.253, "bond_order": 0.55}, {"atoms": "O6–H11", "length_ang": 1.448, "bond_order": 0.22}]}, "the products' complex"], "barrier_at_25_C_kJ_per_mol": {"ωB97M-V": 203.0, "PBE0-D3(BJ)": 202.1, "r²SCAN-D4": 192.4, "LC-ωPBE-D3(BJ)": 203.0, "CCSD(T)": 210.0, "ωB97M-V in C-PCM": 205.9}}, "net_reaction": {"about": "That bond's reaction with the neutral reagent, between separate molecules in the continuum with no explicit water, each at 1 mol/L but for water, which is pure. Against eight measured equilibria, ωB97M-V's net reactions are 28 kJ/mol (109%) too favourable for the four in which HF replaces a borate's OH, and 6 (47%) off on average for the rest.", "smiles": "C[Si](F)(F)F + O >> C + O[Si](F)(F)F", "free_energy_at_25_C_kJ_per_mol": {"ωB97M-V": -81.3, "PBE0-D3(BJ)": -76.2, "r²SCAN-D4": -86.6, "LC-ωPBE-D3(BJ)": -76.2, "CCSD(T)": -84.9, "ωB97M-V in C-PCM": -90.8}, "energy_without_thermal_terms_by_ωB97M-V_kJ_per_mol": -70.7}, "starts_in_the_search": 12609, "doubts": ["Some of these results are doubtful; see the notes after them."], "series": ["Si–CH₃, with OH or F on the centre, in which what changes is the number of F groups on the centre", "SiF₃ bound to an organic group, in which what changes is the group that leaves", "SiF₃ bound to a bridging C, in which what changes is the group that leaves", "SiF₃–CH₃ with each etchant"], "structures_ang": {"the separate cluster": ["C -0.373 -0.771 -0.523", "Si 0.302 0.623 0.422", "F 0.434 0.323 1.987", "F 1.766 1.061 -0.048", "F -0.587 1.948 0.321", "H 0.281 -1.651 -0.417", "H -0.444 -0.506 -1.590", "H -1.378 -1.027 -0.152"], "the reactants' complex": ["F 1.202 -1.817 1.066", "Si 1.176 -0.273 0.665", "F 0.915 -0.259 -0.920", "F -0.182 0.302 1.299", "C 2.653 0.649 1.161", "O -1.692 -0.297 -2.150", "O -2.789 -0.055 -0.005", "H 2.562 1.703 0.854", "H 3.546 0.213 0.685", "H 2.773 0.605 2.255", "H -1.893 0.472 -2.716", "H -0.726 -0.289 -1.995", "H -2.224 -0.181 -1.123", "H -2.103 0.118 0.667", "H -3.217 -0.891 0.255"], "held point 1": ["F -0.854 0.816 0.472", "Si 0.258 -0.274 0.131", "F 0.621 0.035 -1.419", "F 1.578 0.154 0.915", "C -0.248 -2.001 0.345", "O 0.637 2.092 -3.145", "O -0.398 -0.310 3.435", "H -1.133 -2.207 -0.278", "H 0.571 -2.667 0.030", "H -0.492 -2.202 1.398", "H 0.627 1.342 -2.492", "H -0.240 2.139 -3.582", "H 0.780 2.931 -2.657", "H -1.339 -0.501 3.298", "H -0.370 0.653 3.547"], "intermediate 1": ["F -1.428 0.195 0.307", "Si 0.029 -0.471 0.095", "F 0.664 0.972 -0.550", "F 0.164 -1.262 -1.307", "C 1.250 -0.713 1.447", "O -0.307 2.933 -1.820", "O -0.946 -2.135 0.786", "H 0.797 -0.388 2.398", "H 1.528 -1.772 1.553", "H 2.155 -0.116 1.269", "H 0.052 2.129 -1.314", "H -0.616 2.641 -2.703", "H -1.079 3.293 -1.337", "H -1.813 -2.333 0.391", "H -0.450 -2.973 0.784"], "saddle 1": ["F -2.111 1.208 -0.905", "Si -0.904 0.287 -0.375", "F -1.363 0.228 1.196", "F -0.200 0.008 -1.827", "C 0.673 1.405 0.149", "O 1.436 -1.078 0.648", "O -1.461 -1.411 -0.467", "H -0.052 2.173 -0.201", "H 1.536 1.551 -0.515", "H 0.866 1.692 1.191", "H 2.263 -1.233 0.156", "H 0.958 0.148 0.362", "H 1.664 -1.129 1.595", "H -1.940 -1.872 0.248", "H -1.363 -1.977 -1.257"], "the products' complex": ["F 0.425 2.014 2.871", "Si 0.026 0.921 1.803", "F -1.319 0.260 2.302", "F 1.153 -0.180 1.765", "C -0.833 -1.919 -0.462", "O -0.090 1.532 0.316", "O 1.060 0.825 -1.909", "H 0.253 -1.864 -0.627", "H -1.030 -2.146 0.596", "H -1.259 -2.714 -1.092", "H -1.297 -0.958 -0.726", "H 0.635 1.085 -1.021", "H -0.709 2.250 0.090", "H 0.969 -0.144 -2.027", "H 2.016 1.037 -1.881"], "saddle 2": ["F 1.040 0.820 2.237", "Si 0.694 0.664 0.678", "F 1.999 0.707 -0.254", "F 0.259 2.211 0.413", "C -1.199 0.097 0.331", "O -0.153 0.064 -2.137", "O 1.017 -1.196 0.770", "H -1.127 0.197 1.440", "H -1.948 0.849 0.054", "H -1.535 -0.942 0.206", "H -0.566 0.116 -0.749", "H -0.162 -0.858 -2.448", "H -0.811 0.533 -2.680", "H 1.947 -1.495 0.735", "H 0.546 -1.768 1.405"]}, "notes_on_the_results": {"doubts": ["For the products' complex: a further imaginary mode of 134i cm⁻¹ remained, though it was pushed along that mode and relaxed again."]}, "run_times": ["search by a learned potential (OrbMol-v2) plus a model of solvation (15 atoms): 1,306 s on 16 vCPUs (AMD EPYC).", "convergence of saddles, with the descents to their ends, by B3LYP-D4 in C-PCM water, in PySCF, 3 runs (15 atoms): 407 to 839 s each on 4 vCPUs (AMD EPYC).", "relaxation of the lowest candidates by B3LYP-D4 in C-PCM water, in PySCF, 10 runs (3 to 15 atoms): 15 to 309 s each on 4 vCPUs (AMD EPYC, Intel Xeon).", "vibrations by B3LYP-D4 in C-PCM water, in PySCF, 6 runs (15 atoms): 119 to 177 s each on 16 vCPUs (AMD EPYC).", "search by a learned potential (OrbMol-v2) plus a model of solvation, 5 runs (3 to 8 atoms): 10 to 93 s each on 4 vCPUs (AMD EPYC).", "vibrations by B3LYP-D4 in C-PCM water, in PySCF, 5 runs (3 to 8 atoms): 7 to 71 s each on 4 vCPUs (AMD EPYC).", "def2-TZVPD single points in PySCF, in four functionals in SMD water, and in ωB97M-V also in C-PCM and a vacuum, 11 runs (3 to 15 atoms): 18 to 271 s each on 4 vCPUs (AMD EPYC, Intel Xeon)."]}